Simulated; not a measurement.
{"material": "Fm-3m TaN(100) on P6₃/mmc PdTe(10-11)", "family": "joints between two conductors", "design": {"substrate": "PdTe", "film": "TaN Fm-3m", "fit": 1}, "method": "One abrupt interface between two stoichiometric slabs in vacuum, at 0 K, with the film strained to the substrate. Indices are on the axes of each space group's standard setting. Each crystal was relaxed beforehand in r²SCAN+rVV10 in VASP. The learned potential PET-MAD ranked its faces and endings, and with D3 chose the arrangement, and but for magnetic metals and some other magnets set the film's thinning and inner displacements and each slab's far face, which DFT holds as they are. r²SCAN+rVV10 in our DFT code (PAW, 480 eV, dipole correction) relaxed up to 6 Å on each side of the interface, and the same atoms of each slab alone, for up to three pairs of endings. The values are those of the pair with the highest work of separation less the cost of its two cuts, which is the potential's less what the bare slabs gain in DFT.", "check_against_measurements": {"summary": "The works were compared with published values for 30 pairs. The 6 pairs of solid elements, whose values rest on estimated surface energies, were 0.27 J/m² off (root mean square), but the 24 of a metal on a carbide, nitride or boride, mostly measured as liquid drops and then raised by 28% (the median by which the solid metals' calculated surface energies exceed their liquids' measured surface tensions), were 1.3 J/m² too high on average, and their differences hardly beat predicting none (1.15 against 1.26 J/m²). The work functions of 41 faces, nearly all of elements, were 0.31 eV off, and 0.11 eV too low on average. Works between other compounds, and the distance, are unchecked. About a fifth of the library was added after this comparison: most of its magnets, ordered alloys and semimetals, every crystal of over 24 atoms, and those with Pr, Nd or a noble gas.", "properties": {"work of separation": {"bar": "missed, with an error in a change of 1.18 J/m², against a bar of 0.45 and 1.44 for predicting no change", "least_change_taken_as_resolved": "1.45 J/m²"}, "contact potential": {"bar": "missed, with an error in a change of 0.41 eV, against a bar of 0.30 and 0.82 for predicting no change", "least_change_taken_as_resolved": "0.45 eV"}}}, "warnings": ["Nothing tests how far the two crystals would react in time, or whether this interface could be grown. Other faces, endings or oxygen contents can give very different values."], "caution": "Some of these results are doubtful; see the notes after them.", "substrate": {"formula": "PdTe", "space_group": "P6_3/mmc", "lattice_lengths_A": [4.17, 4.17, 5.708], "face": "(10-11)", "cells_in_the_ending": 1, "outer_planes_before_relaxing": "Pd, PdTe at 1.4 Å, Te at 1.8 Å", "on_the_relaxed_bare_face": "each element's outermost atom lies at a depth of 0.0 Å for Te and 0.9 Å for Pd", "bare_work_function_eV": 5.02}, "film": {"formula": "TaN", "space_group": "Fm-3m", "lattice_lengths_A": [4.389, 4.389, 4.389], "face": "(100)", "cells_in_the_ending": 1, "outer_planes_before_relaxing": "TaN, TaN at 2.2 Å", "on_the_relaxed_bare_face": "each element's outermost atom lies at a depth of 0.0 Å for N and 0.6 Å for Ta", "note": "The lattice lengths are the unstrained crystal's, and the bare levels the strained film's.", "bare_work_function_eV": 3.17}, "fit": "3 cells of TaN(100) on 1 of PdTe(10-11), with [001] along [1-210], in 28.2 Å² and 52 atoms; the film is strained by +2.6% and −5.0% in the plane and +0.9% along its normal", "values": {"work_of_separation_J_per_m2": 2.04, "shortest_distance_across_A": 2.16, "contact_potential_eV": -1.85}, "standard_errors": {"work_of_separation_J_per_m2": 0.01, "shortest_distance_across_A": 0.31}, "definitions": {"work_of_separation_J_per_m2": "The energy to part the interface into two relaxed slabs, with the film still strained.", "shortest_distance_across_A": "The shortest distance between an atom of the substrate and one of the film.", "contact_potential_eV": "The film's work function less the substrate's, on the bare faces that join.", "standard_errors": "Rough allowances for tied endings, a field in a slab, charge in r²SCAN's bands or a semimetal's gap on the k-mesh. They aren't statistical, and leave out the method's own error."}, "search": ["the learned potential PET-MAD, with D3's dispersion, relaxed 32 placings of 2 pairs of endings, and has a work of separation of 1.85 J/m² for this one", "PdTe ends, before relaxing and in one cell of its face, in Pd, PdTe at 1.4 Å, Te at 1.8 Å", "TaN ends, before relaxing and in one cell of its face, in TaN, TaN at 2.2 Å"], "other_endings": ["in the same DFT with PdTe ending in PdTe, Te at 0.5 Å, Pd at 1.8 Å, which ranks 0.06 J/m² behind: contact potential −1.85 eV and work of separation 2.05 J/m², with a bare work function of 5.02 eV for PdTe and Ta–Pd nearest across (its joined cell's furthest atom, of N, moved 0.41 Å)", "another pair of endings ties with the first, in this ranking or in the potential's alone, so its values could have come first"], "bonding": "shortest distance across 2.16 Å (N–Pd, the film's atom first); contacts within 1.17 times their covalent radii and 0.7 Å of both atoms' shortest: N–Pd 3.6 per nm² at 2.16 Å, Ta–Te 7.1 per nm² at 2.82–3.56 Å, Ta–Pd 3.6 per nm² at 3.07 Å", "structure": {"cell_A": [[4.17, 0.0, 0.0], [-2.085, 6.755, 0.0], [0.0, 0.0, 38.4]], "symbols": "Te Pd Te Pd Te Pd Te Pd Te Pd Te Pd Te Pd Te Pd Ta N Ta N Ta N Ta N Ta N Ta N Ta N Ta N Ta N Ta N Ta N Ta N Ta N Ta N Ta N Ta N Ta N Ta N", "substrate_atoms": 16, "positions_from_the_learned_potential_A": [[2.08, 1.89, 7.24], [-0.0, 3.63, 7.72], [2.08, 5.32, 7.75], [-0.01, 1.06, 8.99], [0.0, 3.47, 10.41], [2.08, 5.32, 10.51], [2.08, 0.45, 10.75], [2.08, 2.89, 12.08], [2.09, 5.43, 13.3], [2.09, 0.47, 13.57], [0.0, 2.32, 13.82], [0.0, 4.78, 15.08], [2.09, 0.53, 16.42], [0.0, 2.41, 16.84], [2.09, 4.08, 16.93], [2.09, 6.59, 17.83], [2.09, 6.67, 30.78], [0.01, 6.67, 31.16], [2.09, 0.05, 28.86], [0.01, 0.05, 28.59], [2.09, 6.71, 26.37], [0.0, 6.69, 26.59], [2.09, 0.02, 24.38], [0.0, 0.24, 24.13], [2.09, 6.65, 22.02], [2.09, 0.2, 22.02], [0.01, 6.71, 19.78], [0.0, 0.28, 19.97], [0.01, 4.41, 30.78], [2.09, 4.42, 31.16], [2.09, 4.55, 28.86], [0.01, 4.55, 28.59], [0.0, 4.46, 26.37], [2.09, 4.44, 26.59], [2.09, 4.73, 24.38], [-0.0, 4.56, 24.07], [0.0, 4.67, 21.82], [2.08, 4.51, 22.13], [2.09, 4.48, 19.78], [0.0, 4.63, 19.57], [2.09, 2.16, 30.78], [0.01, 2.17, 31.16], [0.01, 2.3, 28.86], [2.09, 2.3, 28.59], [2.09, 2.2, 26.37], [0.0, 2.19, 26.59], [0.0, 2.42, 24.38], [2.09, 2.37, 24.13], [2.09, 2.42, 21.89], [0.0, 2.32, 22.06], [0.0, 2.49, 19.79], [2.09, 2.25, 19.71]], "relaxed_positions_A": [[2.08, 1.89, 7.24], [-0.0, 3.63, 7.72], [2.08, 5.32, 7.75], [-0.01, 1.06, 8.99], [0.0, 3.47, 10.41], [2.08, 5.32, 10.51], [2.08, 0.45, 10.75], [2.08, 2.89, 12.08], [2.09, 5.43, 13.31], [2.08, 0.45, 13.59], [-0.0, 2.35, 13.79], [0.02, 4.81, 15.12], [2.13, 0.6, 16.42], [0.04, 2.46, 16.8], [2.12, 4.15, 16.94], [2.13, 6.69, 17.92], [2.13, 6.56, 31.01], [0.05, 6.56, 31.39], [2.13, -0.06, 29.09], [0.04, -0.06, 28.83], [2.13, 6.6, 26.6], [0.04, 6.59, 26.82], [2.13, 0.24, 24.64], [0.04, 0.19, 24.17], [2.13, 6.64, 22.03], [2.13, 0.18, 22.13], [0.04, 6.64, 19.9], [0.04, 0.39, 20.03], [0.04, 4.31, 31.01], [2.13, 4.31, 31.39], [2.13, 4.45, 29.09], [0.04, 4.45, 28.83], [0.04, 4.35, 26.6], [2.13, 4.34, 26.82], [2.13, 4.75, 24.64], [0.04, 4.67, 24.21], [0.04, 4.62, 21.9], [2.13, 4.6, 22.5], [2.13, 4.48, 19.74], [0.05, 4.6, 19.55], [2.13, 2.06, 31.01], [0.05, 2.06, 31.39], [0.04, 2.2, 29.09], [2.13, 2.2, 28.83], [2.13, 2.1, 26.6], [0.04, 2.08, 26.82], [0.04, 2.5, 24.63], [2.13, 2.41, 24.22], [2.13, 2.53, 21.96], [0.04, 2.35, 22.15], [0.04, 2.5, 19.87], [2.13, 2.28, 19.79]], "largest_force_eV_per_A": 0.077}, "notes_on_the_results": {"warnings": ["Alone, the slab of PdTe has rearranged, moving an atom of Pd by 1.6 Å. Its bare levels are that slab's, and the work is measured against it."]}, "run_times": ["structure search with the learned potential PET-MAD and D3 (52 atoms): 114 s on 16 vCPUs (Intel Xeon).", "r²SCAN+rVV10 relaxation of a slab in our DFT code, 5 runs (16 to 52 atoms): 20 to 266 s each on 16 vCPUs (AMD EPYC).", "r²SCAN+rVV10 single point of a slab in our DFT code, 5 runs (16 to 52 atoms): 16 to 111 s each on 16 vCPUs (AMD EPYC)."]}